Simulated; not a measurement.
{"formula": "V2InC", "space_group": "R-3m", "property": "Bader charges", "method": {"name": "r²SCAN, with Bader's analysis of the density", "program": "our DFT code", "known_error": "In our tests on over 100 crystals, our DFT code's and VASP's mean charges of an element differed by 0.01 e in the median, and by about 0.3 e at most, in perchlorates, where our DFT code's match a calculation with all the electrons."}, "notes": ["A Bader charge is not an oxidation state: in a salt it's usually smaller, and in an alloy it also counts how the atoms share the space.", "Our own script averages the atoms' charges, and gives any maximum of the density on a bond between two like atoms of a non-metal or metalloid to those atoms.", "Electrons between the atoms, as in an electride, count as an atom's unless the density has a maximum there."], "caution": "The crystal's structure or ground state is in some doubt; see the notes after the results.", "structure": {"cell": {"a": 3.017, "c": 20.419}, "sites": [["V", "6c", 0, 0, 0.2179], ["In", "3a", 0, 0, 0], ["C", "3b", 0, 0, 0.5]], "relaxed_in": "r²SCAN", "starting_structure": "a calculated one from the Alexandria database"}, "values": {"mean_charges_e": {"V": 1.2, "In": -0.53, "C": -1.86}, "mean_basin_volumes_Å3": {"V": 10.1, "In": 22.1, "C": 11.3}}, "ground_state": {"method": "r²SCAN", "program": "our DFT code", "energy_above_hull_meV_per_atom": 38, "magnetic_order": "antiferromagnetic"}, "notes_on_the_results": {"notes": ["The remaining notes are on the crystal's structure and ground state.", "The crystal lies 38 meV per atom above another structure of this formula, one from the Materials Project in space group P6_3/mmc.", "DFT often gives a metal weak moments that the real one lacks, so this one's may not be real.", "In its magnetic order, a distortion strains the crystal by up to 0.5% and shifts atoms by up to 0.01 Å, which is averaged out in the structure that is given."]}, "run_times": {"this_property": ["Our DFT code, r²SCAN single point with Bader charges (8 atoms, 2,662 k-points, spin-polarised): 48 s on 16 vCPUs (AMD EPYC)."]}}